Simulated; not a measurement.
{"formula": "Sr3FeRhO6", "space_group": "R-3c", "property": "effective masses", "method": {"name": "r²SCAN+U without spin–orbit coupling or phonons, as the bare bands' conductivity masses, averaged over each edge's carriers at 300 K", "program": "The DFT code and BoltzTraP2 26.3.1"}, "notes": ["A carrier's mass is the harmonic mean over directions.", "The distance to the next band is the least at one k-point, among the states within 0.1 eV of the edge.", "A density-of-states mass is that of one band with both spins which would hold as many carriers.", "The moments are held in their order, which a real crystal may have lost at 300 K. Another order, even of nearly the same energy, can halve or double a heavy mass.", "These masses can depend strongly on the U, and with the same U two codes differed by a quarter in one of our tests. Real carriers in such a crystal may hop as small polarons, which are left out.", "The remaining notes are on the crystal's structure and ground state.", "In our tests on oxides, the gap in r²SCAN with a U missed measured ones by 0.5 eV on average, and was about as often too wide as too narrow.", "r²SCAN+U can choose the wrong magnetic order, or give one to a crystal that really has none."], "caution": "Some of these results are doubtful; see the notes after them.", "structure": {"cell": {"a": 9.599, "c": 10.982}, "sites": [["Sr", "18e", 0.3702, 0, 0.25], ["Fe", "6a", 0, 0, 0.25], ["Rh", "6b", 0, 0, 0], ["O", "36f", 0.0198, 0.1704, 0.3786]], "relaxed_in": "r²SCAN+U (U = 2.5 eV on Fe)", "starting_structure": "a guess, made by putting other elements into another crystal's structure, and relaxing or resizing it with learned potentials"}, "values": {"electron_mass_mₑ": 21, "electron_masses_by_direction_mₑ": {"in the ab plane": 22, "along c": 19}, "electron_density_of_states_mass_mₑ": 16, "effective_density_of_conduction_states_at_300_K_per_cm3": 1.6e+21, "conduction_bottom_at": "Γ", "distance_to_the_next_conduction_band_of_its_spin_eV": 0.0, "distance_to_the_conduction_bottom_of_the_other_spin_eV": 1.16, "hole_mass_mₑ": 2.5, "hole_masses_by_direction_mₑ": {"in the ab plane": 6.7, "along c": 1.1}, "hole_density_of_states_mass_mₑ": 2.3, "effective_density_of_valence_states_at_300_K_per_cm3": 8.9e+19, "valence_top_at": "Γ", "distance_to_the_next_valence_band_of_its_spin_eV": 0.05, "distance_to_the_valence_top_of_the_other_spin_eV": 0.05}, "ground_state": {"method": "r²SCAN+U", "program": "dft", "energy_above_hull_meV_per_atom": 0, "magnetic_order": "ferromagnetic", "kind_of_order_is_decided_in_this_method": false}, "notes_on_the_results": {"notes": ["Two bands of one spin meet at the conduction bottom, to within 5 meV.", "The gap of these bands, 1.61 eV, is well under HSE06's, 2.73, but HSE06 can overstate the gaps of such compounds, so either may be the nearer.", "The remaining notes are on the crystal's structure and ground state.", "The magnetic order is undecided, since the lowest states are too close to rank with confidence.", "The gap depends on the order: in r²SCAN+U and on the same k-points, another state, with opposed spins and no net moment, has a gap that is 0.13 eV wider."], "on_the_method": {"known_error": "We have no test on magnets or on bands as narrow as its electrons', whose masses depend strongly on the functional and the U, and whose real carriers often hop as small polarons."}}, "run_times": {"this_property": ["r²SCAN+U single point with band energies, 6 runs (22 atoms, 128 k-points, spin-polarised): from 15 s (bands at 1 k-point) to 70 s (bands at 320 k-points) on 16 vCPUs (AMD EPYC), summing to 3.9 min.", "BoltzTraP2, band interpolation and Boltzmann transport (22 atoms, 17 bands, 424 irreducible k-points): 7 s on 4 vCPUs (AMD EPYC).", "Together these used 63 vCPU-minutes."]}}